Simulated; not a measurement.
{"formula": "BaAl2Sb2O7", "space_group": "R32", "property": "point defect", "of": {"defect": "O vacancy", "site": ["O", "18f", -0.0001, 0.5899, 0.0691]}, "method": {"name": "DD-RSH-CAM supercell at one k-point, with the atoms held where r²SCAN left them after a search in PBEsol, and corrected for its size", "program": "VASP 6.6.1, with our DFT code for the band gap and the permittivities, and pydefect 0.10.1 for the correction", "known_error": "Seven anion vacancies' levels were 0.2 eV from measured ones on average."}, "notes": ["The remaining notes are on the crystal's structure and ground state.", "The gap in r²SCAN is typically 20 to 30% too narrow, by our tests."], "caution": "Some of these results are doubtful; see the notes after them.", "values": {"host_band_gap_eV": 5.79, "stable_charges": [2, 1, 0, -1, -2], "transition_levels": [{"charges": "+2/+1", "above_valence_band_eV": 2.73, "below_conduction_band_eV": 3.06}, {"charges": "+1/0", "above_valence_band_eV": 2.74, "below_conduction_band_eV": 3.05}, {"charges": "0/-1", "above_valence_band_eV": 5.49, "below_conduction_band_eV": 0.3}, {"charges": "-1/-2", "above_valence_band_eV": 5.5, "below_conduction_band_eV": 0.29}]}, "structure": {"cell": {"a": 5.461, "c": 24.014}, "sites": [["Ba", "3a", 0, 0, 0], ["Al", "6c", 0, 0, 0.4286], ["Sb", "6c", 0, 0, 0.2205], ["O", "3b", 0, 0, 0.5], ["O", "18f", -0.0001, 0.5899, 0.0691]], "relaxed_in": "r²SCAN", "starting_structure": "a calculated one from the Materials Project"}, "ground_state": {"method": "r²SCAN", "program": "our DFT code", "energy_above_hull_meV_per_atom": 2, "magnetic_order": "none"}, "notes_on_the_results": {"notes": ["Charges from +2 to −2 were calculated, in a supercell of 48 atoms whose images lie 10.2 Å apart. There, at one mean-value k-point, away from Γ, VASP relaxed 14 defect structures with PBEsol, and then, with r²SCAN, the best at each charge that the defect held. A relaxation stops, often at its first step in the second functional, once it is predicted to gain under 4 meV more in the first or 8 meV in the second, and that gain is counted. One that runs out of steps may have up to 50 meV left. The size correction (after Kumagai and Oba) uses a static permittivity of 6.3 to 9.1 by axis. Of two sites it is on the one that is lowest at a charge of +2, by 0.85 eV in PBEsol. Its other charges were started only there, and on another site its levels may differ.", "VASP then ran DD-RSH-CAM on five of the defect's structures and on the perfect cell, with the atoms held. Those are the states that were stable in r²SCAN or might become so, and the hybrid hasn't tested any other charge. The valence-band top is the perfect cell's highest level, moved by r²SCAN's step from its k-point to the true top, and the gap of 5.8 eV is DD-RSH-CAM's by our DFT code. These values leave out spin–orbit coupling, which hardly changes the ground state's gap. DD-RSH-CAM's share of exact exchange falls from 100% at short range to 31% at long range, which is the inverse of the crystal's electronic permittivity, and is half way between at 0.4 Å.", "As the Fermi level rises through the gap, the defect's charge goes from +2 to +1, then 0, then −1, then −2. (+2/+1) lies 2.73 eV above the valence-band top and 3.06 eV below the conduction-band bottom. (+1/0) lies 2.74 eV above the valence-band top and 3.05 eV below the conduction-band bottom. (0/−1) lies 5.49 eV above the valence-band top and 0.30 eV below the conduction-band bottom. (−1/−2) lies 5.50 eV above the valence-band top and 0.29 eV below the conduction-band bottom.", "Counting from the valence-band top, the study from r²SCAN's energies, in HSE06's gap of 4.4 eV, has (+2/+1) at 1.64 eV; (+1/0) at 1.80 eV; (0/−1) at 4.16 eV. That puts (+2/+1) 2.80 eV, (+1/0) 2.65 eV and (0/−1) 0.28 eV below HSE06's conduction-band bottom.", "At a charge of +2, its nearest Al (at first 1.77 Å away) moves about 0.45 Å outwards, and its nearest Sb (at first 1.96 Å away) moves about 0.5 Å outwards. At a charge of +1, with one unpaired electron and 62% of the atoms' spin on one Sb, its nearest Al (at first 1.77 Å away) moves about 0.15 Å outwards, and its nearest Sb (at first 1.96 Å away) moves about 0.1 Å inwards. At a charge of 0, its nearest Al (at first 1.77 Å away) moves about 0.05 Å inwards, and its nearest Sb (at first 1.96 Å away) moves about 0.15 Å inwards. At a charge of −1, with one unpaired electron and 45% of the atoms' spin on one Sb, its nearest Al (at first 1.77 Å away) moves about 0.05 Å inwards, and its nearest Sb (at first 1.96 Å away) moves about 0.2 Å inwards. At a charge of −2, its nearest Al (at first 1.77 Å away) moves by under 0.05 Å on average, and its nearest Sb (at first 1.96 Å away) moves by under 0.05 Å on average.", "At a charge of −2, DD-RSH-CAM leaves a force of 1.7 eV/Å, net of any in the perfect cell, on an atom, so that state might gain up to some tenths of an eV by relaxing.", "That near the conduction-band bottom, and at so high a charge, (−1/−2) may not lie in the gap at all, given the error of the correction for the cell's size.", "The charges +1 and −1 are stable by 0.01 eV at most, which is within this method's error, so they may not all be stable. In the study in r²SCAN, the last electron at a charge of −1 and −2 is bound hardly more deeply, if at all, than one that traps itself in the perfect crystal, which gains 0.35 eV with its self-interaction avoided. So it may belong or pass to the host, and those charges may not be stable. In our tests on nine oxides of Zn, Cd or main-group metals, DD-RSH-CAM's gap was always wider than the measured one, by 0.7 eV on average. So this gap may be too wide, and levels may lie nearer one edge or both than is given."]}, "run_times": {"this_property": ["Our DFT code, r²SCAN DFPT permittivity and Born charges with their ground state (12 atoms, 49 k-points, further k-points of its own for the field's response): 13 s on 16 vCPUs (Intel Xeon).", "Our DFT code, RPA@r²SCAN dielectric matrix at one q-point with its ground state (12 atoms, 4 k-points, 862 empty bands, 150 eV screening cutoff): 15 s on 16 vCPUs (AMD EPYC).", "Our DFT code, DD-RSH-CAM single point (12 atoms, 36 k-points): 39 s on 16 vCPUs (AMD EPYC).", "Our DFT code, DD-RSH-CAM's screened stand-in single point with band energies (12 atoms, 36 k-points, bands at 2 k-points): 55 s on 16 vCPUs (AMD EPYC).", "Our DFT code, r²SCAN single point (12 atoms, 49 k-points): 8 s on 4 vCPUs (AMD EPYC).", "Our DFT code, HSE06 single point with band energies (12 atoms, 36 k-points, bands at 2 k-points): 34 s on 16 vCPUs (AMD EPYC).", "Our DFT code, r²SCAN single point with band energies (12 atoms, 108 k-points, bands at 4 k-points): 12 s on 4 vCPUs (AMD EPYC).", "Our DFT code, r²SCAN DFPT Γ-point phonons, permittivity and Born charges with their ground state (12 atoms, 49 k-points, further k-points of its own for the field's response): 14 s on 16 vCPUs (AMD EPYC).", "pydefect, finite-size charge corrections, 19 runs: 2 to 3 s each on 4 vCPUs, summing to 40 s.", "Its runs, timed or not, include those on the perfect crystal, and the semilocal search for the defect's structures."]}}